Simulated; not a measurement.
{"formula": "GdMoO4Cl", "space_group": "C2/m", "property": "surface energy and band edges", "of": {"face": "(0 0 1)", "termination": "O, with Mo at 1.73 Å beneath it as cut"}, "method": {"name": "r²SCAN on a slab, with HSE06 for the band edges that are marked so", "program": "dft", "known_error": "Magnets with a gap are untested, and on ten faces of other crystals ionisation energies were on average 0.8 eV too low in r²SCAN and 0.4 eV off in HSE06, and up to 1.7 and 1.1 too low."}, "notes": ["The slab was started in the crystal's magnetic order, and no other was tried at the face.", "The moments are sizes, for each element's outermost atoms, however deep those lie. Each is within a sphere whose radius is about 0.4 of its atom's shortest bond, so a change in that bond at the face changes the value by that alone.", "The cut isn't flat, but goes round some atoms.", "The cut breaks 5.3 Gd–O (2.35 Å) bonds per nm², for the two new faces together.", "The slab's atoms weren't shaken in DFT, so any distortion that orders the orbitals at the face may have been missed. In our tests with a U on six faces whose ions have a choice of orbitals, shaking lowered two surface energies, by 12 and 23%.", "The slab is bare and stoichiometric. A learned potential (PET-OMat, with Tb for Gd) chose its cut and starting positions, from which r²SCAN relaxed it, with its middle held. A reconstruction may have been missed.", "The remaining notes are on the crystal's structure and ground state.", "In a wide-gap oxide of Ti, V, Nb, Ta, Mo or W, the gap in r²SCAN is typically 0 to 15% below the measured edge of absorption, by our tests.", "r²SCAN can choose the wrong magnetic order, or give one to a crystal that really has none."], "caution": "The crystal's structure or ground state is in some doubt; see the notes after the results.", "values": {"surface_energy_J_per_m2": 0.34, "ionisation_energy_eV": 8.22, "electron_affinity_eV": 5.16, "ionisation_energy_hse06_eV": 8.8, "electron_affinity_hse06_eV": 4.88, "gap_at_face_eV": 3.07, "tensile_surface_stress_averaged_over_directions_N_per_m": 0.9, "outer_atoms_move_out_from_slab_middle_A": {"O": -0.09}, "moment_within_spheres_of_topmost_atoms_μB": {"Gd": 6.87}, "their_moment_within_spheres_in_the_crystal_μB": {"Gd": 6.88}}, "structure": {"cell": {"a": 10.321, "b": 7.327, "c": 6.891, "beta": 107.05}, "sites": [["Gd", "4i", 0.2225, 0, 0.113], ["Mo", "4i", 0.3627, 0, 0.7324], ["O", "4i", 0.2951, 0, 0.4693], ["O", "4i", 0.4602, 0, 0.203], ["O", "8j", 0.1978, 0.3124, 0.1526], ["Cl", "4i", 0.0105, 0, 0.7632]], "relaxed_in": "r²SCAN", "starting_structure": "a calculated one from the Materials Project", "slab": {"atoms": 42, "thickness_A": 19.8, "surface_cell": {"a": 6.33, "b": 6.33, "gamma": 109.3}}}, "ground_state": {"method": "r²SCAN", "program": "dft", "energy_above_hull_meV_per_atom": 0, "magnetic_order": "antiferromagnetic", "kind_of_order_is_decided_in_this_method": false}, "notes_on_the_results": {"notes": ["Another cut of this face gives 0.47 J/m².", "The remaining notes are on the crystal's structure and ground state.", "The magnetic order is undecided, since the lowest states are too close to rank with confidence.", "The gap depends on the order: in r²SCAN and on the same k-points, another state, with a net moment of 7.0 μB per formula unit, has a gap that is 0.07 eV narrower."]}, "run_times": {"this_property": ["The learned potential PET-OMat, first guess at the structure, which DFT may not use (14 atoms): 11 s on 4 vCPUs (AMD EPYC).", "The learned potential PET-OMat, screening and relaxations of candidate slabs, 3 runs (at most 96 atoms): from 2.2 min (1 face) to 9.4 min (13 faces) on 16 vCPUs (AMD EPYC), summing to 14 min.", "r²SCAN relaxation in a fixed cell, 8 runs (9 k-points, spin-polarised, cell with vacuum): from 39 s (28 atoms, 6 steps) to 2.5 min (70 atoms, 9 steps) on 16 vCPUs (AMD EPYC), summing to 9.3 min.", "r²SCAN single point, 10 runs (spin-polarised, cell with vacuum): from 19 s (28 atoms, 4 k-points) to 62 s (70 atoms, 9 k-points) on 16 vCPUs (AMD EPYC), summing to 6.0 min.", "r²SCAN single point, 5 runs (spin-polarised): from 24 s (14 atoms, 4×4×4 k-mesh) to 42 s (14 atoms, 60 k-points) on 4 vCPUs (AMD EPYC), summing to 2.8 min.", "r²SCAN single point with band energies, 4 runs (spin-polarised, cell with vacuum): from 64 s (42 atoms, 16 k-points, bands at 13 k-points) to 2.5 min (70 atoms, 9 k-points, bands at 16 k-points) on 16 vCPUs (AMD EPYC), summing to 6.6 min.", "r²SCAN single point with band energies, 2 runs (14 atoms, bands at 1 k-point, spin-polarised): 13 s (3×3×3 k-mesh) and 14 s (30 k-points) on 4 vCPUs (AMD EPYC).", "HSE06 single point with band energies (14 atoms, 3×3×3 k-mesh, bands at 5 k-points, spin-polarised): 41 s on 16 vCPUs (AMD EPYC).", "HSE06 single point, 4 runs (4 k-points, spin-polarised, cell with vacuum): from 48 s (28 atoms) to 77 s (42 atoms) on 16 vCPUs (AMD EPYC), summing to 4.4 min.", "Together these used 11 vCPU-hours.", "These runs were for 4 cuts of its faces together."]}}